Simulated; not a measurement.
{"formula": "KNa2O(OH)", "space_group": "I4mm", "property": "point defect", "of": {"defect": "Cr on Na's site"}, "method": {"name": "r²SCAN supercell at one k-point, searched from several starting structures in PBEsol, corrected for its size, and set against HSE06's band edges", "program": "VASP 6.6.1, with our DFT code for the band edges and the permittivity, and pydefect 0.10.1 for the correction", "known_error": "Twenty-nine levels of Ti to Cu, nearly all in tetrahedral semiconductors, were 0.2 eV from measured ones on average, but both in gaps of over 3.5 eV were 0.8 too high; formation energies were 0.5 eV off for Schottky and Frenkel pairs, nearly all in halides, and a like calculation of neutral oxygen vacancies was 0.8 eV off."}, "notes": ["Charges from +5 to −1 were calculated, in a supercell of 54 atoms whose images lie 9.8 Å apart. There, at one mean-value k-point, away from Γ, VASP relaxed 33 defect structures with PBEsol, and then, with r²SCAN, the best at each charge that the defect held. A relaxation stops, often at its first step in the second functional, once it is predicted to gain under 4 meV more in the first or 8 meV in the second, and that gain is counted. One that runs out of steps may have up to 50 meV left. The size correction (after Kumagai and Oba) uses a static permittivity of 8.2 to 14.2 by axis.", "Only the nearest neighbours are listed, so longer bonds may be left out.", "The remaining notes are on the crystal's structure and ground state.", "The gap in r²SCAN is typically 20 to 30% too narrow, by our tests."], "caution": "Some of these results are doubtful; see the notes after them.", "values": {"stable_charges": null, "transition_levels": null, "formation_energy_with_fermi_level_at_valence_band_top_eV": null, "formation_energy_with_fermi_level_in_mid_gap_eV": null}, "structure": {"cell": {"a": 3.901, "c": 10.448}, "sites": [["K", "2a", 0, 0, 0], ["Na", "4b", 0, 0.5, 0.2416], ["O", "2a", 0, 0, 0.364], ["O", "2a", 0, 0, 0.6302], ["H", "2a", 0, 0, 0.4601]], "relaxed_in": "r²SCAN", "starting_structure": "a calculated one, made by putting other elements into a structure from the Materials Project or the Crystallography Open Database and relaxing it with the learned potential PET-OMat"}, "ground_state": {"method": "r²SCAN", "program": "our DFT code", "energy_above_hull_meV_per_atom": 41, "magnetic_order": "none"}, "notes_on_the_results": {"notes": ["The band edges are HSE06's, by our DFT code, 3.8 eV apart. Aligned by the mean electrostatic potential, HSE06's valence-band top lies 0.73 eV below r²SCAN's, and its conduction-band bottom 0.13 eV above r²SCAN's, whose gap is 2.98 eV with the supercell's settings. Unless it is said below, a deep level stays put while those edges move, so its depth changes by that edge's shift.", "The defect's levels aren't settled, since at a charge of +5 a run didn't finish or didn't settle.", "The study goes on without counting those runs of the defect, so none of the numbers below is settled. That leaves no calculated state at a charge of +5, though one there may be stable. It may lie far lower, so any formation energy below may be far too high, and any charge beyond those that were calculated is a guess. As the Fermi level rises through the gap, the defect's charge goes from +4 to +3, then +2, then 0. (+4/+3) lies 0.24 eV above the valence-band top and 3.61 eV below the conduction-band bottom. (+3/+2) lies 2.35 eV above the valence-band top and 1.50 eV below the conduction-band bottom. (+2/0) lies 3.24 eV above the valence-band top and 0.60 eV below the conduction-band bottom. It takes more than one electron at once, but there the charge +1 lies 0.02 eV higher, so near that a negative U isn't shown.", "At a charge of +3, with two unpaired electrons and 94% of the atoms' spin on one Cr, it has 4 O at 1.80 Å and 4 Na at 2.82 Å, where Na had 4 O at 2.27 to 2.33 Å and 4 Na at 2.76 Å, and 2 H atoms have moved 0.9 Å away from the defect's site. At a charge of +2, with three unpaired electrons and 94% of the atoms' spin on one Cr, it has 4 O at 1.89 to 1.97 Å and 4 Na at 2.83 Å, where Na had 4 O at 2.27 to 2.33 Å and 4 Na at 2.76 Å, and 2 H atoms have moved 0.8 Å away from the defect's site. At a charge of +4, with one unpaired electron and 95% of the atoms' spin on one Cr, it has 4 O at 1.72 Å and 4 Na at 2.86 Å, where Na had 4 O at 2.27 to 2.33 Å and 4 Na at 2.76 Å, and 2 H atoms have moved 0.9 Å away from the defect's site. At a charge of 0, with five unpaired electrons and 92% of the atoms' spin on one Cr, it has 2 O at 1.97 Å and 4 Na at 2.89 Å, where Na had 4 O at 2.27 to 2.33 Å and 4 Na at 2.76 Å (of which 2 O are now 3.27 Å away), and lies 0.9 Å off the site.", "Formation energy, not settled: 0.50 eV with the Fermi level in mid-gap (−5.50 eV at the valence-band top and 3.57 eV at the conduction-band bottom), under the conditions of growth that favour the defect most, with chemical potentials, counted from the elements at 0 K, of −2.32 eV for Cr and −0.36 eV for Na, in equilibrium with H₂ gas at 1000 K and 1 bar, solid Na₂O from the Materials Project, solid KOH from the Materials Project, solid K₄CrO₄ from the Materials Project and solid Na₄CrO₄ from the Materials Project. Where the energy is below zero, the defect would form until it had moved the Fermi level. These energies put the crystal 41 meV per atom above its competing phases of other formulas, so it is taken as level with them, which narrows the chemical potentials' range or fixes them.", "At a charge of +2 the defect can capture a hole from the valence-band top, which frees 2.35 eV. Its luminescence isn't settled, since its levels aren't, so these numbers are only for information. The atoms then move, by 2.1 amu^½ Å in mass-weighted distance, and give 1.36 eV to phonons, so the emission peaks at 0.99 eV. Of that relaxation, 0.43 eV is the correction for the cell's size, mostly for the ions' polarisation beyond it. The motion and its forces are only those within the cell. By the forces that set off that motion, the phonons' mean energy is 68 meV, and so the Huang–Rhys factor is 20. That makes the band 0.71 eV wide at half its height in the cold, and 0.77 eV at 300 K. The two states' parabolas cross 0.18 eV up, which is the classical barrier to capture without light. Any error in HSE06's gap passes into these energies.", "At a charge of +5 at least one starting structure didn't settle, or rearranged the whole cell, and is left out. Where Cr has a partly filled d or f shell, its levels are less sure, since r²SCAN misplaces such a shell. That near the valence-band top, and at so high a charge, (+4/+3) may not lie in the gap at all, given the error of the correction for the cell's size."]}, "run_times": {"this_property": ["Our DFT code, r²SCAN single point (6 atoms, 128 k-points): 5 s on 4 vCPUs (Intel Xeon).", "Our DFT code, HSE06 single point with band energies, 2 runs (6 atoms, 147 k-points): 2.6 min (bands at 2 k-points) and 2.7 min (bands at 1 k-point) on 16 vCPUs (Intel Xeon).", "Our DFT code, r²SCAN single point with band energies (6 atoms, 243 k-points, bands at 4 k-points): 5 s on 4 vCPUs (Intel Xeon).", "Our DFT code, r²SCAN DFPT Γ-point phonons, permittivity and Born charges with their ground state (6 atoms, 128 k-points, further k-points of its own for the field's response): 17 s on 4 vCPUs (Intel Xeon).", "pydefect, finite-size charge corrections, 32 runs: 2 to 4 s each on 4 vCPUs (AMD EPYC), summing to 84 s.", "Its runs, timed or not, include those on the perfect crystal, and any on an element, but not those behind its hull of competing phases."]}}